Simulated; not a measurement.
{"formula": "C26H42Cl4N4O", "space_group": "P1", "property": "electric field gradients and quadrupole couplings", "method": {"name": "r²SCAN+rVV10", "program": "dft", "known_error": "In our tests on 74 crystals, 83 quadrupole couplings of various elements lay typically 10% from the measured ones, and within 25% four times in five, though small ones can be far off."}, "notes": ["The gradients are for atoms at rest. Vzz is the tensor's principal value of largest size. A coupling is the size of eQVzz/h, for the isotope's tabulated quadrupole moment Q (Stone, IAEA, INDC(NDS)-0833, 2021). A site's number counts its element's sites in the structure's order.", "Our tests had no ²H, and no ¹⁴N in a molecule. Where water or a CH₃, NH₃ or NH₄ group turns, a measured coupling is an average, and can be far smaller.", "The remaining notes are on the crystal's structure and ground state.", "In a crystal of molecules, the gap in r²SCAN+rVV10 was typically 35 to 45% narrower than by G₀W₀ in our tests."], "caution": "Some of these results are doubtful; see the notes after them.", "values": {"sites": {"C1": {"Vzz_1e21_V_per_m2": 0.99, "asymmetry": 0.59}, "C2": {"Vzz_1e21_V_per_m2": 2.44, "asymmetry": 0.33}, "C3": {"Vzz_1e21_V_per_m2": 3.46, "asymmetry": 0.39}, "C4": {"Vzz_1e21_V_per_m2": 1.19, "asymmetry": 0.47}, "C5": {"Vzz_1e21_V_per_m2": -3.23, "asymmetry": 0.73}, "C6": {"Vzz_1e21_V_per_m2": -0.95, "asymmetry": 0.72}, "C7": {"Vzz_1e21_V_per_m2": 4.39, "asymmetry": 0.07}, "C8": {"Vzz_1e21_V_per_m2": -3.43, "asymmetry": 0.85}, "C9": {"Vzz_1e21_V_per_m2": 0.84, "asymmetry": 0.88}, "C10": {"Vzz_1e21_V_per_m2": 4.03, "asymmetry": 0.26}, "C11": {"Vzz_1e21_V_per_m2": 3.37, "asymmetry": 0.26}, "C12": {"Vzz_1e21_V_per_m2": -1.05, "asymmetry": 0.18}, "C13": {"Vzz_1e21_V_per_m2": 4.03, "asymmetry": 0.25}, "C14": {"Vzz_1e21_V_per_m2": 1.08, "asymmetry": 0.67}, "C15": {"Vzz_1e21_V_per_m2": 4.03, "asymmetry": 0.31}, "C16": {"Vzz_1e21_V_per_m2": 0.78, "asymmetry": 1.0}, "C17": {"Vzz_1e21_V_per_m2": -1.06, "asymmetry": 0.13}, "C18": {"Vzz_1e21_V_per_m2": 3.29, "asymmetry": 0.18}, "C19": {"Vzz_1e21_V_per_m2": 1.04, "asymmetry": 0.68}, "C20": {"Vzz_1e21_V_per_m2": 4.34, "asymmetry": 0.1}, "C21": {"Vzz_1e21_V_per_m2": 3.86, "asymmetry": 0.27}, "C22": {"Vzz_1e21_V_per_m2": -3.52, "asymmetry": 0.91}, "C23": {"Vzz_1e21_V_per_m2": 3.64, "asymmetry": 0.53}, "C24": {"Vzz_1e21_V_per_m2": -0.65, "asymmetry": 0.78}, "C25": {"Vzz_1e21_V_per_m2": -3.69, "asymmetry": 0.78}, "C26": {"Vzz_1e21_V_per_m2": 2.47, "asymmetry": 0.28}, "H1": {"Vzz_1e21_V_per_m2": 2.76, "asymmetry": 0.02, "isotope": "2H", "quadrupole_coupling_size_MHz": 0.191, "highest_NQR_line_MHz": 0.144}, "H2": {"Vzz_1e21_V_per_m2": 2.69, "asymmetry": 0.01, "isotope": "2H", "quadrupole_coupling_size_MHz": 0.186, "highest_NQR_line_MHz": 0.14}, "H3": {"Vzz_1e21_V_per_m2": 2.65, "asymmetry": 0.08, "isotope": "2H", "quadrupole_coupling_size_MHz": 0.183, "highest_NQR_line_MHz": 0.141}, "H4": {"Vzz_1e21_V_per_m2": 2.63, "asymmetry": 0.03, "isotope": "2H", "quadrupole_coupling_size_MHz": 0.182, "highest_NQR_line_MHz": 0.138}, "H5": {"Vzz_1e21_V_per_m2": 2.66, "asymmetry": 0.03, "isotope": "2H", "quadrupole_coupling_size_MHz": 0.184, "highest_NQR_line_MHz": 0.139}, "H6": {"Vzz_1e21_V_per_m2": 2.82, "asymmetry": 0.08, "isotope": "2H", "quadrupole_coupling_size_MHz": 0.195, "highest_NQR_line_MHz": 0.15}, "H7": {"Vzz_1e21_V_per_m2": 2.68, "asymmetry": 0.02, "isotope": "2H", "quadrupole_coupling_size_MHz": 0.185, "highest_NQR_line_MHz": 0.139}, "H8": {"Vzz_1e21_V_per_m2": 2.18, "asymmetry": 0.17, "isotope": "2H", "quadrupole_coupling_size_MHz": 0.15, "highest_NQR_line_MHz": 0.119}, "H9": {"Vzz_1e21_V_per_m2": 2.67, "asymmetry": 0.03, "isotope": "2H", "quadrupole_coupling_size_MHz": 0.184, "highest_NQR_line_MHz": 0.14}, "H10": {"Vzz_1e21_V_per_m2": 2.79, "asymmetry": 0.02, "isotope": "2H", "quadrupole_coupling_size_MHz": 0.193, "highest_NQR_line_MHz": 0.146}, "H11": {"Vzz_1e21_V_per_m2": 2.82, "asymmetry": 0.03, "isotope": "2H", "quadrupole_coupling_size_MHz": 0.195, "highest_NQR_line_MHz": 0.148}, "H12": {"Vzz_1e21_V_per_m2": 1.95, "asymmetry": 0.03, "isotope": "2H", "quadrupole_coupling_size_MHz": 0.135, "highest_NQR_line_MHz": 0.102}, "H13": {"Vzz_1e21_V_per_m2": 2.62, "asymmetry": 0.11, "isotope": "2H", "quadrupole_coupling_size_MHz": 0.181, "highest_NQR_line_MHz": 0.141}, "H14": {"Vzz_1e21_V_per_m2": 2.58, "asymmetry": 0.01, "isotope": "2H", "quadrupole_coupling_size_MHz": 0.178, "highest_NQR_line_MHz": 0.134}, "H15": {"Vzz_1e21_V_per_m2": 2.51, "asymmetry": 0.08, "isotope": "2H", "quadrupole_coupling_size_MHz": 0.174, "highest_NQR_line_MHz": 0.134}, "H16": {"Vzz_1e21_V_per_m2": 2.78, "asymmetry": 0.05, "isotope": "2H", "quadrupole_coupling_size_MHz": 0.192, "highest_NQR_line_MHz": 0.147}, "H17": {"Vzz_1e21_V_per_m2": 2.77, "asymmetry": 0.02, "isotope": "2H", "quadrupole_coupling_size_MHz": 0.192, "highest_NQR_line_MHz": 0.145}, "H18": {"Vzz_1e21_V_per_m2": 2.48, "asymmetry": 0.08, "isotope": "2H", "quadrupole_coupling_size_MHz": 0.172, "highest_NQR_line_MHz": 0.132}, "H19": {"Vzz_1e21_V_per_m2": 2.63, "asymmetry": 0.08, "isotope": "2H", "quadrupole_coupling_size_MHz": 0.181, "highest_NQR_line_MHz": 0.14}, "H20": {"Vzz_1e21_V_per_m2": 2.57, "asymmetry": 0.07, "isotope": "2H", "quadrupole_coupling_size_MHz": 0.177, "highest_NQR_line_MHz": 0.136}, "H21": {"Vzz_1e21_V_per_m2": 2.69, "asymmetry": 0.03, "isotope": "2H", "quadrupole_coupling_size_MHz": 0.186, "highest_NQR_line_MHz": 0.141}, "H22": {"Vzz_1e21_V_per_m2": 2.67, "asymmetry": 0.02, "isotope": "2H", "quadrupole_coupling_size_MHz": 0.184, "highest_NQR_line_MHz": 0.139}, "H23": {"Vzz_1e21_V_per_m2": 2.6, "asymmetry": 0.08, "isotope": "2H", "quadrupole_coupling_size_MHz": 0.179, "highest_NQR_line_MHz": 0.138}, "H24": {"Vzz_1e21_V_per_m2": 2.71, "asymmetry": 0.03, "isotope": "2H", "quadrupole_coupling_size_MHz": 0.187, "highest_NQR_line_MHz": 0.142}, "H25": {"Vzz_1e21_V_per_m2": 3.71, "asymmetry": 0.12, "isotope": "2H", "quadrupole_coupling_size_MHz": 0.257, "highest_NQR_line_MHz": 0.2}, "H26": {"Vzz_1e21_V_per_m2": 2.83, "asymmetry": 0.05, "isotope": "2H", "quadrupole_coupling_size_MHz": 0.195, "highest_NQR_line_MHz": 0.149}, "H27": {"Vzz_1e21_V_per_m2": 3.66, "asymmetry": 0.12, "isotope": "2H", "quadrupole_coupling_size_MHz": 0.253, "highest_NQR_line_MHz": 0.198}, "H28": {"Vzz_1e21_V_per_m2": 2.54, "asymmetry": 0.09, "isotope": "2H", "quadrupole_coupling_size_MHz": 0.176, "highest_NQR_line_MHz": 0.136}, "H29": {"Vzz_1e21_V_per_m2": 1.98, "asymmetry": 0.03, "isotope": "2H", "quadrupole_coupling_size_MHz": 0.137, "highest_NQR_line_MHz": 0.104}, "H30": {"Vzz_1e21_V_per_m2": 2.72, "asymmetry": 0.03, "isotope": "2H", "quadrupole_coupling_size_MHz": 0.188, "highest_NQR_line_MHz": 0.142}, "H31": {"Vzz_1e21_V_per_m2": 2.74, "asymmetry": 0.04, "isotope": "2H", "quadrupole_coupling_size_MHz": 0.189, "highest_NQR_line_MHz": 0.144}, "H32": {"Vzz_1e21_V_per_m2": 2.59, "asymmetry": 0.01, "isotope": "2H", "quadrupole_coupling_size_MHz": 0.179, "highest_NQR_line_MHz": 0.135}, "H33": {"Vzz_1e21_V_per_m2": 2.65, "asymmetry": 0.08, "isotope": "2H", "quadrupole_coupling_size_MHz": 0.183, "highest_NQR_line_MHz": 0.141}, "H34": {"Vzz_1e21_V_per_m2": 2.5, "asymmetry": 0.06, "isotope": "2H", "quadrupole_coupling_size_MHz": 0.172, "highest_NQR_line_MHz": 0.132}, "H35": {"Vzz_1e21_V_per_m2": 2.13, "asymmetry": 0.18, "isotope": "2H", "quadrupole_coupling_size_MHz": 0.147, "highest_NQR_line_MHz": 0.117}, "H36": {"Vzz_1e21_V_per_m2": 2.67, "asymmetry": 0.01, "isotope": "2H", "quadrupole_coupling_size_MHz": 0.185, "highest_NQR_line_MHz": 0.139}, "H37": {"Vzz_1e21_V_per_m2": 2.54, "asymmetry": 0.07, "isotope": "2H", "quadrupole_coupling_size_MHz": 0.175, "highest_NQR_line_MHz": 0.135}, "H38": {"Vzz_1e21_V_per_m2": 2.53, "asymmetry": 0.07, "isotope": "2H", "quadrupole_coupling_size_MHz": 0.175, "highest_NQR_line_MHz": 0.134}, "H39": {"Vzz_1e21_V_per_m2": 2.7, "asymmetry": 0.02, "isotope": "2H", "quadrupole_coupling_size_MHz": 0.187, "highest_NQR_line_MHz": 0.141}, "H40": {"Vzz_1e21_V_per_m2": 2.66, "asymmetry": 0.05, "isotope": "2H", "quadrupole_coupling_size_MHz": 0.184, "highest_NQR_line_MHz": 0.141}, "H41": {"Vzz_1e21_V_per_m2": 2.68, "asymmetry": 0.02, "isotope": "2H", "quadrupole_coupling_size_MHz": 0.185, "highest_NQR_line_MHz": 0.14}, "H42": {"Vzz_1e21_V_per_m2": 2.71, "asymmetry": 0.02, "isotope": "2H", "quadrupole_coupling_size_MHz": 0.188, "highest_NQR_line_MHz": 0.142}, "O": {"Vzz_1e21_V_per_m2": -13.9, "asymmetry": 0.82, "isotope": "17O", "quadrupole_coupling_size_MHz": 8.58, "highest_NQR_line_MHz": 2.34}, "N1": {"Vzz_1e21_V_per_m2": 2.08, "asymmetry": 0.5, "isotope": "14N", "quadrupole_coupling_size_MHz": 1.03, "highest_NQR_line_MHz": 0.898}, "N2": {"Vzz_1e21_V_per_m2": -3.26, "asymmetry": 0.54, "isotope": "14N", "quadrupole_coupling_size_MHz": 1.61, "highest_NQR_line_MHz": 1.42}, "N3": {"Vzz_1e21_V_per_m2": -3.23, "asymmetry": 0.49, "isotope": "14N", "quadrupole_coupling_size_MHz": 1.6, "highest_NQR_line_MHz": 1.39}, "N4": {"Vzz_1e21_V_per_m2": 2.11, "asymmetry": 0.5, "isotope": "14N", "quadrupole_coupling_size_MHz": 1.04, "highest_NQR_line_MHz": 0.915}, "Cl1": {"Vzz_1e21_V_per_m2": 3.37, "asymmetry": 0.54, "Vzz_axis": "towards a neighbouring H", "isotope": "35Cl", "quadrupole_coupling_size_MHz": 6.66, "highest_NQR_line_MHz": 3.49}, "Cl2": {"Vzz_1e21_V_per_m2": 3.66, "asymmetry": 0.25, "Vzz_axis": "towards a neighbouring H", "isotope": "35Cl", "quadrupole_coupling_size_MHz": 7.22, "highest_NQR_line_MHz": 3.65}, "Cl3": {"Vzz_1e21_V_per_m2": 3.13, "asymmetry": 0.75, "Vzz_axis": "towards a neighbouring H", "isotope": "35Cl", "quadrupole_coupling_size_MHz": 6.19, "highest_NQR_line_MHz": 3.37}, "Cl4": {"Vzz_1e21_V_per_m2": 3.24, "asymmetry": 0.46, "Vzz_axis": "towards a neighbouring H", "isotope": "35Cl", "quadrupole_coupling_size_MHz": 6.4, "highest_NQR_line_MHz": 3.31}}}, "structure": {"cell": {"a": 6.685, "b": 9.32, "c": 11.32, "alpha": 103.81, "beta": 91.97, "gamma": 97.9}, "sites": [["C", "1a", 0, 0, 0], ["C", "1a", -0.0257, 0.3861, 0.5194], ["C", "1a", 0.0221, 0.5169, 0.4633], ["C", "1a", 0.0584, 0.6668, 0.5571], ["C", "1a", 0.0912, 0.5071, 0.8879], ["C", "1a", 0.0828, 0.8008, 0.5002], ["C", "1a", 0.1454, 0.3077, 0.9781], ["C", "1a", 0.1223, 0.3376, 0.5825], ["C", "1a", 0.1208, 0.6862, 0.2745], ["C", "1a", 0.1549, 0.5247, 0.2607], ["C", "1a", 0.22, 0.4402, 0.9473], ["C", "1a", 0.2213, 0.7914, 0.3939], ["C", "1a", 0.4024, 0.5824, 0.4344], ["C", "1a", 0.4247, 0.7439, 0.4215], ["C", "1a", 0.5106, 0.0388, 0.057], ["C", "1a", 0.5295, 0.8743, 0.0437], ["C", "1a", 0.7303, 0.8526, 0.1028], ["C", "1a", 0.7342, 0.1844, 0.5552], ["C", "1a", 0.7858, 0.9731, 0.2222], ["C", "1a", 0.7781, 0.3087, 0.5077], ["C", "1a", 0.8018, 0.1323, 0.2044], ["C", "1a", 0.8208, 0.318, 0.8906], ["C", "1a", 0.8495, 0.0993, 0.9764], ["C", "1a", 0.9003, 0.8482, 0.0146], ["C", "1a", 0.888, 0.1396, 0.6153], ["C", "1a", 0.9437, 0.244, 0.9492], ["H", "1a", 0.0186, 0.7937, 0.0469], ["H", "1a", -0.0414, 0.6913, 0.2669], ["H", "1a", 0.0211, 0.447, 0.217], ["H", "1a", 0.0949, 0.9846, 0.9224], ["H", "1a", 0.0998, 0.057, 0.081], ["H", "1a", 0.1382, 0.608, 0.8583], ["H", "1a", 0.1428, 0.899, 0.5729], ["H", "1a", 0.1887, 0.1807, 0.6738], ["H", "1a", 0.1905, 0.6705, 0.6184], ["H", "1a", 0.1851, 0.7231, 0.1972], ["H", "1a", 0.2481, 0.2563, 0.0253], ["H", "1a", 0.2209, 0.3819, 0.3657], ["H", "1a", 0.2786, 0.391, 0.6007], ["H", "1a", 0.2513, 0.904, 0.3792], ["H", "1a", 0.2871, 0.4991, 0.2102], ["H", "1a", 0.3775, 0.4888, 0.9685], ["H", "1a", 0.4039, 0.8259, 0.0884], ["H", "1a", 0.427, 0.0822, 0.1357], ["H", "1a", 0.4248, 0.5755, 0.5285], ["H", "1a", 0.4408, 0.0582, 0.9749], ["H", "1a", 0.5029, 0.8179, 0.5048], ["H", "1a", 0.5132, 0.8129, 0.9478], ["H", "1a", 0.5095, 0.521, 0.3801], ["H", "1a", 0.5209, 0.753, 0.3465], ["H", "1a", 0.5757, 0.9217, 0.7194], ["H", "1a", 0.582, 0.1239, 0.5459], ["H", "1a", 0.6521, 0.7722, 0.7201], ["H", "1a", 0.662, 0.2764, 0.8626], ["H", "1a", 0.6847, 0.2461, 0.093], ["H", "1a", 0.6691, 0.9589, 0.2857], ["H", "1a", 0.6572, 0.3424, 0.459], ["H", "1a", 0.7061, 0.7434, 0.1243], ["H", "1a", 0.7129, 0.2, 0.2682], ["H", "1a", 0.7473, 0.0381, 0.8977], ["H", "1a", 0.7933, 0.4947, 0.8182], ["H", "1a", 0.8385, 0.778, 0.9255], ["H", "1a", 0.8682, 0.0433, 0.6541], ["H", "1a", 0.8931, 0.5147, 0.4002], ["H", "1a", 0.9298, 0.9611, 0.2649], ["H", "1a", 0.9581, 0.1878, 0.2152], ["H", "1a", 0.9285, 0.6714, 0.6133], ["H", "1a", 0.9331, 0.8179, 0.4685], ["O", "1a", 0.6956, 0.8721, 0.7085], ["N", "1a", 0.0746, 0.2184, 0.628], ["N", "1a", 0.1991, 0.4953, 0.3825], ["N", "1a", 0.713, 0.1348, 0.0817], ["N", "1a", 0.8963, 0.4446, 0.862], ["Cl", "1a", 0.3043, 0.1809, 0.3393], ["Cl", "1a", 0.3669, 0.082, 0.7617], ["Cl", "1a", 0.5582, 0.553, 0.7423], ["Cl", "1a", 0.6408, 0.457, 0.1484]], "relaxed_in": "r²SCAN+rVV10", "starting_structure": "a measured one from the Crystallography Open Database"}, "ground_state": {"method": "r²SCAN+rVV10", "program": "dft", "energy_above_hull_meV_per_atom": 144, "magnetic_order": "none"}, "notes_on_the_results": {"notes": ["By Löwdin's projections, Cl1's p orbital along the axis of Vzz holds 1.84 electrons, and the two across it 1.93 each on average; Cl2's p orbital along the axis of Vzz holds 1.83 electrons, and the two across it 1.93 each on average; Cl4's p orbital along the axis of Vzz holds 1.84 electrons, and the two across it 1.93 each on average. These counts move charge from anions to cations, so they compare only between sites with like neighbours, and to about 0.03 electron. In our tests an imbalance of under 0.2 electron followed the gradient poorly.", "Where the asymmetry is near 1, Vzz's sign and axis say little.", "The remaining notes are on the crystal's structure and ground state.", "Its volume ends 6% smaller than in the measured structure from which it began. The calculation leaves out thermal and zero-point expansion."]}, "run_times": {"this_property": ["r²SCAN+rVV10 single point with electric field gradients (77 atoms, 72 k-points): 39 s on 16 vCPUs (AMD EPYC).", "r²SCAN+rVV10 single point (77 atoms, 72 k-points): 49 s on 16 vCPUs (AMD EPYC).", "Together these used 23 vCPU-minutes."]}}